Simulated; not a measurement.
{"formula": "MgPt2Zn3Si2", "space_group": "P3m1", "property": "band gap", "method": {"name": "HSE06, without phonons or spin–orbit coupling", "program": "dft", "known_error": "In our tests HSE06 closed several narrow gaps, of up to 0.3 eV, and an optical one of 0.75 eV. A zero can also be false where the real crystal has a lower symmetry."}, "values": {"band_gap_eV": 0.0, "band_gap_with_spin_orbit_eV": null}, "structure": {"cell": {"a": 4.187, "c": 8.114}, "sites": [["Mg", "1a", 0, 0, 0], ["Pt", "1a", 0, 0, 0.3325], ["Pt", "1b", "1/3", "2/3", 0.8271], ["Zn", "1a", 0, 0, 0.654], ["Zn", "1b", "1/3", "2/3", 0.1648], ["Zn", "1b", "1/3", "2/3", 0.5017], ["Si", "1c", "2/3", "1/3", 0.319], ["Si", "1c", "2/3", "1/3", 0.819]], "relaxed_in": "r²SCAN", "starting_structure": "a calculated one from the Open Quantum Materials Database"}, "ground_state": {"method": "r²SCAN", "program": "dft", "energy_above_hull_meV_per_atom": 62, "band_gap_eV": 0.0, "band_gap_with_spin_orbit_eV": 0.0, "magnetic_order": "none"}, "notes_on_the_results": {"notes": ["HSE06 with spin–orbit coupling wasn't run, since so plain a metal would have no gap with it either."]}, "run_times": {"this_property": ["HSE06 single point with band energies (8 atoms, 196 k-points, bands at 3 k-points): 42 s on 16 vCPUs (AMD EPYC)."]}}